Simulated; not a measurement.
{"formula": "Li4SBr2", "space_group": "P4_122", "property": "Bader charges", "method": {"name": "r²SCAN, with Bader's analysis of the density", "program": "our DFT code", "known_error": "In our tests on over 100 crystals, our DFT code's and VASP's mean charges of an element differed by 0.01 e in the median, and by about 0.3 e at most, in perchlorates, where our DFT code's match a calculation with all the electrons."}, "notes": ["A Bader charge is not an oxidation state: in a salt it's usually smaller, and in an alloy it also counts how the atoms share the space.", "Our own script averages the atoms' charges, and gives any maximum of the density on a bond between two like atoms of a non-metal or metalloid to those atoms.", "The remaining notes are on the crystal's structure and ground state.", "The gap in r²SCAN is typically 20 to 30% too narrow, by our tests."], "values": {"mean_charges_e": {"Li": 0.9, "S": -1.74, "Br": -0.92}, "mean_basin_volumes_Å3": {"Li": 4.0, "S": 42.0, "Br": 47.2}}, "structure": {"cell": {"a": 7.573, "c": 10.623}, "sites": [["Li", "8d", 0.0331, 0.2228, 0.2791], ["Li", "8d", 0.2246, 0.4617, 0.4961], ["S", "4a", 0, 0.7486, 0], ["Br", "4b", 0.5, 0.743, 0], ["Br", "4c", 0.7535, 0.7535, 0.375]], "relaxed_in": "r²SCAN", "starting_structure": "a calculated one from the Alexandria database"}, "ground_state": {"method": "r²SCAN", "program": "our DFT code", "energy_above_hull_meV_per_atom": 57, "magnetic_order": "none"}, "run_times": {"this_property": ["Our DFT code, r²SCAN single point with Bader charges (28 atoms, 64 k-points): 46 s on 4 vCPUs (Intel Xeon)."]}}